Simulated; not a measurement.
{"formula": "LuBiO3", "space_group": "Pnma", "property": "large polarons", "method": {"name": "r²SCAN, by Fröhlich's model and Feynman's solution of it, from the band masses, the Born charges and the vibrations at Γ", "program": "dft", "known_error": "In our tests on six simple semiconductors and halides, the electrons' coupling lay within 20% of the value that follows from measurements in five (listed by Devreese, arXiv:cond-mat/0004497) and was half of it in CuCl (whose measured phonon we took from memory), and holes, edges of d or f bands and compounds of Pb, Bi or Po weren't tested."}, "notes": ["Spin–orbit coupling is left out. Where an edge is made of the levels of Bi, other than s levels, it can change that carrier's mass severalfold, and the other values change with the mass.", "Masses are in electron masses, at the polar phonons' energy from each band edge, and α is the Fröhlich coupling. The model leaves out short-range forces, which can trap a carrier whatever its α.", "The remaining notes are on the crystal's structure and ground state.", "With spin–orbit coupling a gap in r²SCAN is usually too narrow, so it needn't be nearer the real one than the gap without."], "values": {"electron_frohlich_coupling": 2.17, "electron_polaron_binding_meV": 127, "electron_polaron_mass_m_e": 1.1, "hole_frohlich_coupling": 3.24, "hole_polaron_binding_meV": 192, "hole_polaron_mass_m_e": 3.4, "mean_longitudinal_polar_phonon_meV": 57}, "structure": {"cell": {"a": 6.122, "b": 8.282, "c": 5.683}, "sites": [["Lu", "4a", 0, 0, 0], ["Bi", "4c", 0.0333, 0.25, 0.4878], ["O", "4c", 0.4538, 0.25, 0.639], ["O", "8d", 0.1828, 0.5635, 0.669]], "relaxed_in": "r²SCAN", "starting_structure": "a calculated one from the Open Quantum Materials Database"}, "ground_state": {"method": "r²SCAN", "program": "dft", "energy_above_hull_meV_per_atom": 36, "magnetic_order": "none"}, "notes_on_the_results": {"notes": ["ε∞ is 5.32 and ε₀ is 32.2, and 1/ε∞ − 1/ε₀, as a mean over directions, is 0.156. The longitudinal polar modes that screen most lie between 31 and 73 meV.", "Electrons, at Γ: the conductivity mass is 0.72, and α uses ⟨√m⟩² = 0.77. Summed over the polar modes, α is 2.17, and with a mean phonon of 57 meV the length √(ħ/2mω) is 9.3 Å. The polaron is bound by 127 meV, and its mass is 1.1.", "Holes, at Γ: the conductivity mass is 1.7, and α uses ⟨√m⟩² = 1.7. Summed over the polar modes, α is 3.24, and with a mean phonon of 56 meV the length √(ħ/2mω) is 6.3 Å. The polaron is bound by 192 meV, and its mass is 3.4.", "The remaining notes are on the crystal's structure and ground state.", "Without spin–orbit coupling, a wide gap in r²SCAN of an oxide of Bi is typically within about 10% of the measured edge of absorption."]}, "run_times": {"this_property": ["r²SCAN DFPT Γ-point phonons, permittivity and Born charges with their ground state (20 atoms, 36 k-points, further k-points of its own for the field's response): 74 s on 16 vCPUs (AMD EPYC).", "r²SCAN single point with band energies (20 atoms, 36 k-points, bands at 56 k-points): 8 s on 16 vCPUs (AMD EPYC).", "Together these used 22 vCPU-minutes."]}}